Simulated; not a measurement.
{"formula": "Ti2Ir", "space_group": "Cmcm", "property": "plasma frequency and Fermi velocity", "method": {"name": "r²SCAN", "program": "The DFT code and BoltzTraP2 26.3.1", "known_error": "In our tests on 28 metals, its plasma frequencies missed the measured ones by 13% in the median and were mostly too high, most of all in the magnets Fe and FeSn, at 1.7 and 2.6 times the measured."}, "notes": ["BoltzTraP2 interpolated the bands from 375 irreducible k-points. The sums over the Fermi surface are at 300 K, without spin–orbit coupling. The plasma frequency is Drude's, unscreened. All electrons are taken to have one mean free path λ, which isn't calculated. Correlations that make electrons heavier are left out."], "values": {"plasma_frequency_eV": 3.5, "rms_fermi_velocity_1e5_m_per_s": 3.51, "resistivity_times_mean_free_path_1e-16_ohm_m2": 14.6, "lowest_plasma_frequency_eV": 2.54, "highest_plasma_frequency_eV": 3.93, "resistivity_times_mean_free_path_along_best_axis_1e-16_ohm_m2": 11.2, "resistivity_times_mean_free_path_along_worst_axis_1e-16_ohm_m2": 28.0}, "structure": {"cell": {"a": 3.066, "b": 13.478, "c": 4.418}, "sites": [["Ti", "4c", 0, 0.083, 0.25], ["Ti", "4c", 0, 0.7556, 0.25], ["Ir", "4c", 0, 0.4183, 0.25]], "relaxed_in": "r²SCAN", "starting_structure": "a calculated one from the Open Quantum Materials Database"}, "ground_state": {"method": "r²SCAN", "program": "dft", "energy_above_hull_meV_per_atom": 20, "magnetic_order": "none"}, "notes_on_the_results": {"notes": ["The plasma frequency is 3.93 eV along c, 3.86 along a and 2.54 along b, with a root mean square of 3.50. On their own k-mesh, these sums have 0.58 states per eV and atom at the Fermi level.", "The resistivity times λ is 11.2 × 10⁻¹⁶ Ω m² along a, 12.3 along c and 28.0 along b, with a harmonic mean of 14.6.", "The remaining notes are on the crystal's structure and ground state.", "The crystal lies 20 meV per atom above another structure of this formula, one built by analogy with a form of Ti₂Rh, in space group I4/mmm."]}, "run_times": {"this_property": ["r²SCAN single point with band energies, 2 runs (6 atoms, 560 k-points): 13 s (bands at 168 k-points) and 14 s (bands at 320 k-points) on 4 vCPUs (AMD EPYC).", "r²SCAN single point with band energies (6 atoms, 560 k-points, bands at 375 k-points): 7 s on 16 vCPUs (AMD EPYC).", "BoltzTraP2, band interpolation and Boltzmann transport, 2 runs (6 atoms): 5 s (6 bands, 168 irreducible k-points) and 5 s (7 bands, 375 irreducible k-points) on 4 vCPUs (AMD EPYC).", "Together these used 4.3 vCPU-minutes."]}}